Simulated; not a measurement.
{"formula": "SrFe2PN", "space_group": "Cmcm", "property": "magnetic ground state among collinear orders", "method": {"name": "r²SCAN", "program": "dft", "known_error": "On metals of V to Ni other than oxides and halides in our tests, it told rightly whether a magnet has a net moment or is an antiferromagnet in 82 of 96, made strong magnets' net moments 14% too large on average, and gave moments to 13 of 22 that have no magnetic order. Its competing phases and elements may have used any of our builds. Put on one zero, their energies agreed within 0.13 meV per atom in nine of ten, but about one magnetic run in fifty ended in another state."}, "notes": ["The moments are spins alone, and a site's is that within a sphere whose radius is about 0.4 of its atom's shortest bond.", "Plain r²SCAN's moments in the antiferromagnetic metals that we tested were about right where the measured ones are large, but 1 to 2 μB too high where those are about 2 μB or less. Plain r²SCAN also gives moments, small or large, to many metals that have no magnetic order.", "r²SCAN puts the magnetic metals Cr, Fe and Co too low in energy beside many of their compounds, so this crystal's energy above the hull may be too high."], "caution": "Some of these results are doubtful; see the notes after them.", "structure": {"cell": {"a": 3.721, "b": 10.905, "c": 7.142}, "sites": [["Sr", "4c", 0, 0.4577, 0.25], ["Fe", "8f", 0, 0.1666, 0.0522], ["P", "4c", 0, 0.7317, 0.25], ["N", "4a", 0, 0, 0]], "relaxed_in": "r²SCAN", "starting_structure": "a calculated one from the Alexandria database"}, "values": {"magnetic_order": "antiferromagnetic", "kind_of_order_is_decided_in_this_method": true, "net_moment_μB_per_formula_unit": 0.0, "site_moments_μB": {"Fe": [2.56, -2.56]}, "list_of_orders": [{"order": "the ground state's order (spins opposed in 1/3 of the Fe–Fe pairs at 2.69 Å, none at 3.80 Å and all at 3.82 Å)", "energy_meV_per_magnetic_atom": -295}, {"order": "spins opposed in 1/3 of the Fe–Fe pairs at 2.69 Å, all at 3.80 Å and all at 3.82 Å", "energy_meV_per_magnetic_atom": -223}, {"order": "spins opposed in 2/3 of the Fe–Fe pairs at 2.69 Å, all at 3.80 Å and all at 3.82 Å", "energy_meV_per_magnetic_atom": -172}, {"order": "spins opposed in none of the Fe–Fe pairs at 2.69 Å, none at 3.80 Å and all at 3.82 Å", "energy_meV_per_magnetic_atom": -153}, {"order": "parallel spins", "energy_meV_per_magnetic_atom": 0}]}, "ground_state": {"method": "r²SCAN", "program": "dft", "energy_above_hull_meV_per_atom": 45}, "notes_on_the_results": {"notes": ["By their coarse meshes of k-points, the list's energies can be several meV off.", "Spins are parallel out to 2.71 Å, and opposed in all of the Fe–Fe pairs at 2.83 Å and in 1/3 at 3.72 Å. The pairs that N bridges at over 140° are Fe–N–Fe at 3.71 Å (180°), all opposed.", "This is the lowest state found from 14 collinear starts. The list's distances and energies, per Fe, are from rougher runs with fewer k-points, on the structure relaxed from parallel spins. With the two compared states relaxed and with the full k-points, this state lies 343 meV per Fe below parallel spins. The list leaves out further states, from −121 up.", "The ground state's bands, in r²SCAN, touch or overlap only slightly, and that functional can close a real gap."]}}